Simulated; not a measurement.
{"fragment": "Nb(CH3)2", "formula": "NbC2H6", "face": "NbSi₂(10-12)", "about": "Part of a network of reactions for the thermal atomic layer deposition of NbSi2 on itself. The slab was cut from the crystal at rev-vdW-DF2's lattice (a = 4.810, c = 6.607 Å), and is 7.6 Å thick, with its lowest 52% of atoms held and Si outermost. In rev-vdW-DF2 it had the lowest surface energy, by only 1 to 3%, of 24 endings of 6 low-index faces that aren't polar, each in its smallest cell, at chemical potentials midway between those of the film's equilibria with its two neighbouring solids. In rev-vdW-DF2's tests of this slab with Cl, CO and an adatom, a finer k-mesh than the energies' moved an energy of adsorption by up to 0.006 eV (0.5%), a wider cell (where the site was the same) by 0.01 eV (1.0%), and more held layers by 0.03 eV (2.5%), where the percentages are of those energies' mean size.", "method": "Plane-wave PAW DFT. rev-vdW-DF2 made the structures and vibrations, from starts that learned potentials proposed, and r²SCAN+rVV10, optB88-vdW and RPBE are single points on those structures. optB88-vdW is close kin to rev-vdW-DF2, so their agreement shows little, and RPBE has no dispersion, so it binds large fragments too weakly. A star marks what is adsorbed. Each fragment is alone in its cell on a clean face, where a film that grows is crowded and rough. Energies are electronic, with no zero-point energy unless they say so. The slab is Nb27Si60, with its lowest 45 atoms held, in a cell of 1.53 nm² by 25 Å, with a dipole correction. Its k-mesh is 2×2 shifted for structures and 3×3 shifted for energies, which are extrapolated from a Gaussian smearing of 0.2 eV. Each energy had a search for lower electronic states. rev-vdW-DF2's also tested for a magnet, and the other methods have spin only where it found one. Free molecules and solids were relaxed in rev-vdW-DF2 too, in cells and meshes of their own, and each method has one cutoff for them and the slab. Atoms count as bonded within 1.22 times the sum of their covalent radii plus 0.1 Å, and hollows of different stacking aren't told apart. Wavenumbers are with the slab held still, so by the reduced mass the stretch of a bond to one of its atoms is too low, by up to about half where that atom is much the lighter.", "search": "The learned potential PET-MAD relaxed 112 starts, which were made by docking it at random sites. It then tried 64 changes to the lowest. Another learned potential relaxed 144 more starts. DFT relaxed 6 of the proposed structures.", "known_errors": ["Against 9 binding energies of H, O and small molecules on Ru, Rh and Ir, derived from measurements, the mean absolute error was 0.33 eV (29% of the mean size) in rev-vdW-DF2, 0.49 (43%) in r²SCAN+rVV10, 0.33 (29%) in optB88-vdW and 0.29 (25%) in RPBE. In rev-vdW-DF2, all of them were too strong. RPBE's error is mostly that of NH₃ and two alkanes, which it binds too weakly or not at all. In rev-vdW-DF2, 7 differences between them of over 0.2 eV (0.61 on average) were 25% off, and 100% had the right sign. So rev-vdW-DF2 missed our pass mark (0.2 eV and 25%, with differences under 50% off and 85% right in sign). Trends between faces are barely tested. No measured case had a halogen, a precursor or a large ligand, or was on Mo or a compound.", "In all 26 whole reactions that were checked against tabulated enthalpies (of metal halides, carbonyls and RuO₄), all four methods put the way from the gaseous precursor to the film too far uphill, by a mean 1.6 to 1.9 eV a molecule (47% to 57% of the mean size). Their spread doesn't show this error, and how it's shared among the steps is unknown.", "A random 75 early fragments were searched again, about three times as hard and from another seed. In rev-vdW-DF2 that found a state over 0.1 eV lower (3% of a mean formation energy) in 6 of them, by at most 0.8 eV. The larger ones among them had had about 50 to 65 starts on PET-MAD, where later ones have 112."], "first_starts_that_became_something_else_on_PET-MAD": {"Nb(CH3)* + CH3*": 26, "Nb* + 2 CH3*": 1}, "formation_energy_eV": {"reaction": "Nb(solid) + 2 CH4(g) → Nb(CH3)2* + H2(g)", "rev-vdW-DF2": 0.64, "r²SCAN+rVV10": 0.47, "optB88-vdW": 0.68, "RPBE": 1.3, "range": "0.83 eV, 107% of their mean size (0.21 eV without RPBE)", "signs": "agree"}, "in_rev-vdW-DF2": {"bonded": "Nb to 2 Nb and 5 Si; C to 1 Si; C to 1 Nb", "bonds_to_the_slab_Å": {"Nb1–Si(s)": [2.52, 2.54, 2.62, 2.71, 3.09], "Nb1–Nb(s)": [2.78, 3.4], "C2–Si(s)": [1.94], "C6–Nb(s)": [2.56]}, "own_bonds_Å": {"C2–H3": 1.1, "C2–H4": 1.12, "C2–H5": 1.1, "Nb1–C6": 2.3, "C6–H7": 1.11, "C6–H8": 1.1, "C6–H9": 1.11}, "bader_charge_e": -0.23, "bader_charges_e": {"Nb1": 0.89, "C2": -0.65, "H3": 0.03, "H4": -0.07, "H5": 0.04, "C6": -0.48, "H7": -0.0, "H8": 0.01, "H9": 0.0}, "work_function_eV": {"clean": 4.98, "with_it": 4.35}, "d_band_centre_of_the_bonded_atoms_when_clean_eV": 0.64, "largest_move_of_a_slab_atom_Å": 0.43, "poses_and_their_eV_above_it_on_the_structures_mesh": [["Nb to 2 Nb and 5 Si; C to 1 Si; C to 1 Nb", 0.0], ["Nb to 2 Nb and 5 Si; C to 1 Nb; C to 1 Si", 0.02], ["Nb to 2 Nb and 5 Si; C to 1 Nb; H to 1 Nb", 0.18], ["Nb to 2 Nb and 5 Si; C to 1 Nb; H to 1 Nb", 0.26], ["Nb to 3 Nb and 3 Si; C to 1 Nb (×2)", 0.28], ["Nb to 2 Nb and 4 Si; C to 1 Nb (×2)", 0.29]], "structure_Å": "Nb1 0.00 0.00 0.87; C2 2.60 0.05 2.01; H3 2.94 0.88 2.64; H4 1.67 -0.32 2.51; H5 3.31 -0.79 2.06; C6 0.20 2.05 1.90; H7 -0.64 1.76 2.57; H8 1.12 2.15 2.50; H9 -0.09 3.07 1.59; Si(s) -0.35 -0.20 -1.61; Nb(s) 0.45 2.29 -0.63; Nb(s) -2.77 -1.16 -0.71; Si(s) 1.52 -1.62 -0.67; Si(s) 2.45 0.58 0.15; Si(s) -0.94 -2.81 0.01; Si(s) -2.05 1.22 0.02"}, "notes_on_the_results": {"doubts": ["It is 0.18 eV higher in rev-vdW-DF2 in the lowest pose found with no bond past the usual limit."]}, "run_times": ["a search for a fragment's poses with the learned potential PET-MAD (96 atoms): 1,080 s on 16 vCPUs (Intel Xeon).", "relaxations with a learned potential, and not DFT (96 atoms): 27 s on one shared H100.", "rev-vdW-DF2 relaxation of a slab, 7 runs (87 to 96 atoms): 33 to 668 s each on 16 vCPUs (AMD EPYC, Intel Xeon).", "rev-vdW-DF2 single point on a slab, with a search for lower electronic states, 3 runs (87 to 96 atoms): 16 to 192 s each on 16 vCPUs (AMD EPYC).", "r²SCAN+rVV10 single point on a slab, with a search for lower electronic states, 2 runs (87 to 96 atoms): 89 to 166 s each on 16 vCPUs (AMD EPYC).", "optB88-vdW single point on a slab, with a search for lower electronic states, 2 runs (87 to 96 atoms): 40 to 48 s each on 16 vCPUs (AMD EPYC).", "RPBE single point on a slab, with a search for lower electronic states, 2 runs (87 to 96 atoms): 24 to 36 s each on 16 vCPUs (AMD EPYC).", "rev-vdW-DF2 force constants of an adsorbate by finite differences in the DFT code, 2 runs (96 atoms): 334 to 1,011 s each on 16 vCPUs (AMD EPYC)."]}